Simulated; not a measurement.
{"film": "amorphous SiO₂", "gas": "N₂", "method": "Plane-wave PAW DFT in VASP 6.6.1, at Γ, in fixed periodic cells with one neutral molecule or atom of the gas. The learned potential PET-MAD-S 1.6, with D3, proposed the sites and paths, and chose the optimiser's steps. Any structure here was then relaxed on r²SCAN+rVV10's own forces, with a cutoff of 400 eV and VASP's standard PAW datasets for most non-metals. Those settings also gave the vibrations, and leave multiple bonds such as N₂'s about 1% too long. Energies are single points at those structures, with more accurate datasets and a cutoff of 600 eV, in r²SCAN+rVV10, rev-vdW-DF2, PBE0-D3(BJ) and r²SCAN. The last lacks long-range dispersion, and any of them may prefer another site or path than the first's. Spin is assumed to be absent. Energies have no zero-point or thermal term, unless they say so.", "cells": "The film is modelled by 6 periodic cells, with no surface, which were chosen from 12 for a low energy, a wide gap and few dangling bonds. First the learned potential PET-MAD-S 1.6 quenched them from the melt at a median of about 80 K/ps, with springs to keep hot anions from pairing. r²SCAN, in an earlier build of our DFT code, then aged each by keeping whichever of over 100 local disturbances lowered it, and r²SCAN+rVV10 relaxed it to zero stress. This case tried 5 of them, with their atoms relaxed again in VASP.", "check_against_measurements": "This case is in the set that passed. r²SCAN+rVV10's medians, with zero-point energy, were compared with measurements by marks that were set beforehand. Plain, melt-quenched amorphous SiO₂ passes, against silica glass. For He, Ne, H₂, O₂, Ar and N₂ the barriers to diffusion are off by 0.11 eV (14%) on average, and the permeabilities, at 200 to 1,000 °C, by a factor of 5. With Kr too, the permeabilities' activation energies are off by 0.16 eV (19%). Ar's barriers are too high, and O₂'s and N₂'s too low. SiO₂ of ordinary density that was built by bond switching is too open: its permeabilities are about 30 times too high, and their activation energies just miss their mark of 25%. A looser set of four barriers to diffusion, whose real films may differ from these cells, is off by 44%, and misses its mark of 35%. He's in amorphous ZrSiO₄ is within 1%, and water's is too low by under 10% in SiO₂ and by about a quarter in porous SiCOH, but H₂'s in hydrogenated carbon is six times too high. Against membranes that probably have pores or defects, with no mark, the activation energies of He and H₂ in SiC:H are six to eight times too high, and in the most methylated SiCOH, He's is about 20% too high and CO₂'s a third of the measured one. So a deposited film may pass a gas far more easily than these cells do.", "known_errors": "These are of the barrier to permeation in r²SCAN+rVV10, with percentages of the values' mean size. A case's cells scatter by 0.42 eV (37%) on average, as a standard deviation, so a median of five is itself rough. In cells of 22 films, nearly all of light elements, eight k-points or single points in a second code (our DFT code) each moved it by under 0.01 eV (under 1%) on average. Relaxing at the final settings moved it by 0.02 eV (1%), mostly through one cell that fell by a fifth. In the learned potential, eight copies of the cell with one molecule lowered it by 0.04 eV (3%) on average, and by up to 0.12 eV, in the 20 that converged. A harder search from another seed gave the same value, to 0.03 eV, in 24 of 28 cells, a lower one in two, a higher one in one, and no path in one. ", "film_alone": {"atoms_in_a_cell": {"O": 72, "Si": 36}, "density_g_per_cm3": 2.27, "median_gap_at_Γ_eV": {"r²SCAN+rVV10": 6.23, "rev-vdW-DF2": 5.43, "PBE0-D3(BJ)": 8.24, "r²SCAN": 6.36}}, "definitions": "A cell's path is the lowest that was found on which the gas can go on without end, in any one direction, through the periodic film. A window is a narrow place between two voids, and a top is a maximum of the energy along a path. The barrier to permeation is the highest top's energy minus the free gas's, and is negative where the whole path lies below that. The barrier to diffusion is that top's energy minus the cell's lowest site's, for a gas that has come to equilibrium among the sites. The gas has to stay whole, with no new covalent bond, though it may bind to a metal's ion, and H₂O, NH₃, HF and H₂ to any cation. Nothing here includes pinholes, cracks, grain boundaries, pores wider than a cell or transport after a reaction, any of which can carry far more in a real film. The potential searched the windows, dropping any hop in which the gas reacts, and it alone shows that a path joins up. DFT converged those of its tops that could be the highest, and their rivals, and then relaxed to both sides of the highest. A ring is a loop of the film's bonds at that top. The gas is followed in straight lines from the top to the minima on both sides, and may cross the smallest ring well before or after the top, which counts only if that ring is still whole. A larger ring is also named if one was found around the gas at the top. A top's lowest vibration is taken for the one along the path, and is left out. The gas's vibrations are harmonic, with the film held. One whose force constant is negative or under 0.05 eV/Å² is listed as soft, and is raised to that wherever it's used. The film's strain energy is that of its atoms as they stand, with the gas taken away, minus the relaxed film's. Two of the film's atoms count as bonded up to 0.33 Å beyond their covalent radii's sum, but not a metal to a metal, Si or Ge, nor two cations that only share an edge. A bond is listed as broken or made only if their distance also changes by more than 0.5 Å.", "cells_with_a_value": 5, "median_barrier_to_permeation_eV": {"r²SCAN+rVV10": 0.79, "rev-vdW-DF2": 0.91, "PBE0-D3(BJ)": 0.89, "r²SCAN": 1.07}, "methods_with_dispersion_agree_on_that": {"on_the_sign": true, "spread_eV": 0.12, "as_a_percent_of_r²SCAN+rVV10's": 15}, "median_barrier_to_diffusion_eV": {"r²SCAN+rVV10": 1.07, "rev-vdW-DF2": 1.14, "PBE0-D3(BJ)": 1.16, "r²SCAN": 1.12}, "r²SCAN+rVV10's_medians_with_the_gas's_zero-point_energy_eV": {"permeation": 0.84, "diffusion": 1.1}, "rough_permeability": {"about": "By transition-state theory at each cell's highest top alone: (kT/h) × (q_top/q_gas) × exp(−E/kT) × L²/(3V) ÷ RT. E is the barrier to permeation with no zero-point energy, L the path's repeat and V the cell's volume. q_top is the partition function of the gas's vibrations there, less the lowest, and q_gas the free ideal gas's in a unit volume, both from the bottoms of their wells. Every method takes r²SCAN+rVV10's vibrations. For a dilute gas, the flux through a film is this times the difference in pressure, divided by the thickness. It leaves out other paths and tops, tunnelling, the film's own motion and any change in the film on heating. It's therefore uncertain by a power of ten at best, and by many where the barrier is high, the film is cold or the cells differ.", "median_log10_of_mol_per_m_s_Pa": {"25 °C": {"r²SCAN+rVV10": -29.5, "rev-vdW-DF2": -31.4, "PBE0-D3(BJ)": -31.1, "r²SCAN": -34.2}, "200 °C": {"r²SCAN+rVV10": -24.2, "rev-vdW-DF2": -25.4, "PBE0-D3(BJ)": -25.2, "r²SCAN": -27.1}, "400 °C": {"r²SCAN+rVV10": -21.5, "rev-vdW-DF2": -22.3, "PBE0-D3(BJ)": -22.1, "r²SCAN": -23.5}, "900 °C": {"r²SCAN+rVV10": -18.6, "rev-vdW-DF2": -19.0, "PBE0-D3(BJ)": -18.9, "r²SCAN": -19.7}}, "r²SCAN+rVV10's_in_each_cell": {"25 °C": [-29.4, -30.7, -31.7, -15.7, -29.5], "200 °C": [-24.1, -25.0, -25.6, -15.2, -24.2], "400 °C": [-21.4, -22.0, -22.4, -14.9, -21.5], "900 °C": [-18.5, -18.8, -19.1, -14.4, -18.6]}}, "by_cell": {"cell 1": {"search": "The potential tried 73 windows and relaxed 32 hops among 15 sites, in 28,462 force calls. The path repeats after 11.4 Å. DFT was run at 1 of its 3 tops, and at 2 of rival paths.", "highest_top": {"energy_above_the_free_gas_eV": {"r²SCAN+rVV10": 0.79, "rev-vdW-DF2": 0.91, "PBE0-D3(BJ)": 0.89, "r²SCAN": 1.07}, "r²SCAN+rVV10": {"it_is": "a converged saddle", "zero-point_energy_above_the_free_gas's_eV": 0.05, "gas's_wavenumbers_per_cm": [150, 190, 210, 270, 2490], "gas's_bonds_Å": [1.112], "nearest_contacts_Å": "N···O 2.65, N···O 2.70, N···O 2.76, N···O 2.86, N···O 2.92, N···O 2.96", "gas's_Bader_charge": -0.02, "from_its_centre_to_the_untouched_film's_nearest_atom_Å": 2.08, "film's_largest_move_Å": "O 0.59", "film's_strain_energy_eV": 0.39, "film's_bonds_changed": "none", "gas's_atoms_from_its_centre_Å": "N 0.52 -0.12 -0.14; N -0.52 0.12 0.14", "film's_atoms_within_4_Å_of_that_centre": "O 0.18 2.09 -1.57; O -0.89 -0.26 -2.51; O 0.10 -1.73 2.09; O -0.02 -2.93 -0.30; O 1.11 0.79 2.62; O 0.63 2.78 0.95; Si -0.71 -2.73 1.13; Si 1.29 -0.80 2.67; Si -0.71 1.34 -2.68; O -2.21 -2.12 0.94; Si 0.28 2.14 2.37; O 2.59 -1.08 1.75; O -1.30 1.69 2.53; Si 0.12 3.29 -0.50; O 2.27 -2.43 -1.36; Si 0.86 -3.17 -1.62; O -2.16 1.97 -2.57; O 0.15 -2.57 -2.94; Si -0.92 -1.51 -3.53"}}, "barrier_to_diffusion_eV": {"r²SCAN+rVV10": 1.07, "rev-vdW-DF2": 1.14, "PBE0-D3(BJ)": 1.16, "r²SCAN": 1.12}, "the_step_across_that_top_in_r²SCAN+rVV10": {"gas's_move_Å": 5.2, "film's_largest_move_Å": 0.3, "smallest_ring_found_that_the_gas_passes_through": "Si₇O₇", "top_above_the_minima_on_its_two_sides,_at_the_relaxations'_settings_eV": [0.7, 0.89]}}, "cell 2": {"search": "The potential tried 71 windows and relaxed 14 hops among 21 sites, in 17,559 force calls. The path repeats after 11.6 Å. DFT was run at 1 of its 3 tops, and at 0 of rival paths.", "highest_top": {"energy_above_the_free_gas_eV": {"r²SCAN+rVV10": 0.87, "rev-vdW-DF2": 1.03, "PBE0-D3(BJ)": 0.91, "r²SCAN": 1.13}, "r²SCAN+rVV10": {"it_is": "a converged saddle", "zero-point_energy_above_the_free_gas's_eV": 0.05, "gas's_wavenumbers_per_cm": [140, 150, 270, 300, 2490], "gas's_bonds_Å": [1.112], "nearest_contacts_Å": "N···O 2.60, N···O 2.61, N···O 2.65, N···O 2.74, N···O 2.81, N···Si 2.91", "gas's_Bader_charge": -0.01, "from_its_centre_to_the_untouched_film's_nearest_atom_Å": 2.23, "film's_largest_move_Å": "O 0.37", "film's_strain_energy_eV": 0.4, "film's_bonds_changed": "none", "gas's_atoms_from_its_centre_Å": "N -0.01 0.04 0.55; N 0.01 -0.04 -0.55", "film's_atoms_within_4_Å_of_that_centre": "O -2.43 0.75 -0.08; O 2.50 -0.53 0.08; O 0.75 -2.49 0.15; Si -1.79 2.22 -0.27; O -0.78 2.64 0.91; O -0.96 2.35 -1.66; Si 2.31 -2.13 -0.09; O 2.46 2.06 -0.79; Si 3.24 0.89 0.05; O -1.71 -2.96 -0.91; Si -0.40 -3.56 -0.16; O 1.29 2.40 2.58; Si -3.70 -0.09 -0.62; Si -0.23 2.90 2.40; O -1.59 0.68 -3.54; O -3.37 -1.17 -1.79"}}, "barrier_to_diffusion_eV": {"r²SCAN+rVV10": 1.17, "rev-vdW-DF2": 1.34, "PBE0-D3(BJ)": 1.23, "r²SCAN": 1.23}, "the_step_across_that_top_in_r²SCAN+rVV10": {"gas's_move_Å": 6.2, "film's_largest_move_Å": 0.3, "smallest_ring_found_that_the_gas_passes_through": "Si₉O₉", "top_above_the_minima_on_its_two_sides,_at_the_relaxations'_settings_eV": [1.19, 0.91]}}, "cell 3": {"search": "The potential tried 72 windows and relaxed 20 hops among 19 sites, in 19,528 force calls. The path repeats after 12.0 Å. DFT was run at 1 of its 7 tops, and at 0 of rival paths.", "highest_top": {"energy_above_the_free_gas_eV": {"r²SCAN+rVV10": 0.93, "rev-vdW-DF2": 1.08, "PBE0-D3(BJ)": 0.97, "r²SCAN": 1.17}, "r²SCAN+rVV10": {"it_is": "a converged saddle", "zero-point_energy_above_the_free_gas's_eV": 0.05, "gas's_wavenumbers_per_cm": [160, 190, 230, 270, 2490], "gas's_bonds_Å": [1.111], "nearest_contacts_Å": "N···O 2.59, N···O 2.62, N···O 2.62, N···O 2.71, N···O 2.88, N···Si 2.94", "gas's_Bader_charge": -0.02, "from_its_centre_to_the_untouched_film's_nearest_atom_Å": 2.04, "film's_largest_move_Å": "O 0.57", "film's_strain_energy_eV": 0.53, "film's_bonds_changed": "none", "gas's_atoms_from_its_centre_Å": "N 0.40 -0.31 -0.24; N -0.40 0.31 0.24", "film's_atoms_within_4_Å_of_that_centre": "O -1.49 -2.03 0.36; O 1.54 2.06 0.41; O -0.33 0.55 -2.61; O 2.43 -0.16 1.54; O -0.53 -1.00 2.80; Si -1.72 -1.69 1.94; O -0.55 3.10 -0.76; O -1.77 -1.52 -2.24; Si 1.07 2.97 -0.82; Si 2.70 1.39 1.27; Si 1.18 0.95 -3.03; Si -2.40 -2.23 -0.96; O 1.60 2.24 -2.17; O -2.95 -0.67 1.91; Si -1.52 -0.32 -3.26; O 2.30 -0.21 -2.86"}}, "barrier_to_diffusion_eV": {"r²SCAN+rVV10": 1.24, "rev-vdW-DF2": 1.36, "PBE0-D3(BJ)": 1.28, "r²SCAN": 1.27}, "the_step_across_that_top_in_r²SCAN+rVV10": {"gas's_move_Å": 6.5, "film's_largest_move_Å": 0.3, "smallest_ring_found_that_the_gas_passes_through": "Si₈O₈", "top_above_the_minima_on_its_two_sides,_at_the_relaxations'_settings_eV": [1.25, 0.76]}}, "cell 4": {"search": "The potential tried 70 windows and relaxed 13 hops among 25 sites, in 12,514 force calls. The path repeats after 12.0 Å. DFT was run at 2 of its 4 tops, and at 0 of rival paths. It found a dip beside the highest, and so searched on beyond that.", "highest_top": {"energy_above_the_free_gas_eV": {"r²SCAN+rVV10": 0.03, "rev-vdW-DF2": 0.13, "PBE0-D3(BJ)": 0.06, "r²SCAN": 0.26}, "r²SCAN+rVV10": {"it_is": "a converged saddle", "zero-point_energy_above_the_free_gas's_eV": 0.03, "gas's_wavenumbers_per_cm": [70, 100, 170, 200, 2500], "gas's_bonds_Å": [1.112], "nearest_contacts_Å": "N···O 2.75, N···O 2.82, N···O 2.90, N···O 2.95, N···O 3.21, N···Si 3.24", "gas's_Bader_charge": -0.01, "from_its_centre_to_the_untouched_film's_nearest_atom_Å": 2.58, "film's_largest_move_Å": "O 0.23", "film's_strain_energy_eV": 0.07, "film's_bonds_changed": "none", "gas's_atoms_from_its_centre_Å": "N -0.21 0.24 -0.45; N 0.21 -0.24 0.45", "film's_atoms_within_4_Å_of_that_centre": "O 1.97 -0.94 -1.64; O -2.37 0.22 1.48; O -1.36 2.56 0.87; O 2.92 0.90 0.27; O -2.33 -2.19 0.62; Si 3.21 -0.16 -0.95; Si -2.73 1.70 0.98; Si -2.51 -1.31 1.95; O -2.32 -1.67 -2.02; O -0.02 -1.65 -3.27; O -1.34 -1.78 2.94; Si 1.58 -1.53 -3.12; O -3.49 1.79 -0.45; Si -2.90 -2.58 -0.82"}}, "barrier_to_diffusion_eV": {"r²SCAN+rVV10": 0.28, "rev-vdW-DF2": 0.37, "PBE0-D3(BJ)": 0.33, "r²SCAN": 0.33}, "the_step_across_that_top_in_r²SCAN+rVV10": {"gas's_move_Å": 4.9, "film's_largest_move_Å": 0.2, "smallest_ring_found_that_the_gas_passes_through": "Si₉O₉", "top_above_the_minima_on_its_two_sides,_at_the_relaxations'_settings_eV": [0.01, 0.29]}}, "cell 5": {"search": "The potential tried 71 windows and relaxed 13 hops among 16 sites, in 17,329 force calls. The path repeats after 11.9 Å. DFT was run at 4 of its 6 tops, and at 0 of rival paths.", "highest_top": {"energy_above_the_free_gas_eV": {"r²SCAN+rVV10": 0.79, "rev-vdW-DF2": 0.89, "PBE0-D3(BJ)": 0.86, "r²SCAN": 1.06}, "r²SCAN+rVV10": {"it_is": "a converged saddle", "zero-point_energy_above_the_free_gas's_eV": 0.06, "gas's_wavenumbers_per_cm": [180, 200, 240, 270, 2490], "gas's_bonds_Å": [1.111], "nearest_contacts_Å": "N···O 2.54, N···O 2.55, N···O 2.67, N···O 2.80, N···O 2.87, N···O 3.04", "gas's_Bader_charge": -0.02, "from_its_centre_to_the_untouched_film's_nearest_atom_Å": 2.23, "film's_largest_move_Å": "O 0.31", "film's_strain_energy_eV": 0.3, "film's_bonds_changed": "none", "gas's_atoms_from_its_centre_Å": "N -0.31 0.12 0.45; N 0.31 -0.12 -0.45", "film's_atoms_within_4_Å_of_that_centre": "O -0.57 -2.42 0.50; O -1.36 1.82 -1.13; O 2.16 0.76 1.27; O 0.98 2.60 -0.36; O 1.63 -1.71 1.92; O -1.44 -1.68 -2.10; Si 2.19 2.25 0.65; Si -1.31 -2.80 -0.91; Si -0.22 2.93 -1.38; Si 0.73 -2.93 1.35; Si 2.30 -0.33 2.43; Si -2.92 1.65 -1.44; O 1.77 -2.62 -1.94; O -3.22 0.26 -2.16"}}, "barrier_to_diffusion_eV": {"r²SCAN+rVV10": 1.05, "rev-vdW-DF2": 1.09, "PBE0-D3(BJ)": 1.09, "r²SCAN": 1.08}, "the_step_across_that_top_in_r²SCAN+rVV10": {"gas's_move_Å": 4.7, "film's_largest_move_Å": 0.1, "smallest_ring_found_that_the_gas_passes_through": "Si₇O₇", "top_above_the_minima_on_its_two_sides,_at_the_relaxations'_settings_eV": [1.0, 0.66]}}}, "run_times": ["r²SCAN+rVV10 relaxation and vibrations of the free gas, in VASP (2 atoms): 443 s on 16 vCPUs (Intel Xeon).", "single points in r²SCAN+rVV10, then rev-vdW-DF2, then r²SCAN, then PBE0-D3(BJ), in VASP, 16 runs (2 to 110 atoms): 156 to 1,670 s each on 16 vCPUs (AMD EPYC, Intel Xeon).", "r²SCAN+rVV10 relaxation of the film alone, in VASP, 8 runs (108 atoms): 171 to 775 s each on 16 vCPUs (AMD EPYC, Intel Xeon).", "the search for sites and paths with the learned potential PET-MAD-S 1.6, 5 runs (110 atoms): 1,961 to 4,436 s each on 16 vCPUs (AMD EPYC).", "r²SCAN+rVV10 relaxation of the gas at a site, in VASP, 17 runs (110 atoms): 194 to 911 s each on 16 vCPUs (AMD EPYC, Intel Xeon).", "r²SCAN+rVV10 search for the saddle at a top, in VASP, 12 runs (110 atoms): 510 to 1,091 s each on 16 vCPUs (AMD EPYC, Intel Xeon).", "r²SCAN+rVV10 relaxations from both sides of the highest top, in VASP, 5 runs (110 atoms): 1,402 to 2,598 s each on 16 vCPUs (AMD EPYC, Intel Xeon).", "single points in r²SCAN+rVV10, in VASP, 10 runs (108 atoms): 225 to 433 s each on 16 vCPUs (AMD EPYC, Intel Xeon).", "r²SCAN+rVV10 vibrations of the gas in the held film, in VASP, 10 runs (110 atoms): 635 to 1,174 s each on 16 vCPUs (AMD EPYC, Intel Xeon)."]}